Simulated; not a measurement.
{"reaction": "ZnMe(hmds) → ZnMe + hmds", "what": "Loss of hmds from (bis(trimethylsilyl)amido)(methyl)zinc as a radical, in the gas", "ligands": {"Me": "methyl", "hmds": "bis(trimethylsilyl)amido"}, "about": "Each species is calculated as one uncharged molecule in vacuum, in its lowest form found, whatever its form in a real solid, liquid or vapour. Molecules are chosen to fill series, and some have never been made.", "series": ["Loss of hmds from MMe(hmds) as a radical, in the gas", "Loss of X from ZnMeX as a radical, in the gas", "Loss of hmds from Zn(hmds)Z as a radical, in the gas"], "method": {"program": "The DFT code, in Gaussian basis sets, with all electrons and scalar relativity (X2C).", "structures": "Shapes, conformers and spins were searched with the learned potential OrbMol-v2. The lowest few of each spin were then relaxed in PBE0-D3(BJ), which also gave the harmonic vibrations. That used x2c-TZVPPall on C and H, and the energies' basis on other atoms.", "energies": "Single points on those structures, each with a search for lower electronic states, in x2c-TZVPPall (quadruple zeta from K on) with added diffuse functions, and with no counterpoise correction. Open shells are unrestricted, and so is a singlet where that lowers it. Each species has the spin that is lowest in ωB97M-V, which is the main method. ωB97M(2) is a double hybrid.", "CCSD(T)": "On restricted Hartree–Fock orbitals, in x2c-TZVPPall, plus MP2's change on going to x2c-QZVPPall with added diffuse functions. Hf to Hg instead have cc-pwCVTZ-PP and cc-pwCVQZ-PP, with core potentials. The valence is correlated, with any shells just under it, and the rest is frozen. It isn't extrapolated to a complete basis.", "thermal_terms": "An ideal gas at 1 bar, of rigid rotors with PBE0-D3(BJ)'s unscaled harmonic vibrations. The entropy of modes under about 100 cm⁻¹ is damped by Grimme's formula. Only one conformer counts, so entropies and free energies of floppy molecules are rough. All the methods share these terms, and the spin–orbit shift.", "charges_and_bond_orders": "Intrinsic charges and spin populations come from the DFT code's own form of intrinsic atomic orbitals, and bond orders are Wiberg–Mayer indices in similar orbitals.", "spin_orbit_coupling": "Only degenerate radicals' first-order lowering is counted, from their PBE0 orbitals, or for a free atom from the DFT code's built-in PBE atom."}, "check_against_measurements": "This reaction counts as unchecked, as the check had too few cases like it. On 36 measured main-group bond enthalpies (nearly all to H, halogens or alkyls, and none of them to Ga or In), ωB97M-V is off by a mean of 10 kJ/mol (3.1%), and passes the marks that were set beforehand.", "check_of_the_search": "Of 139 random reactions that were searched again, with 2.5 times the effort and other random starts, 0 of 263 species and 2 of 32 saddles came out over 4 kJ/mol lower. The largest fall in a barrier was 41 kJ/mol (13%). The reaction enthalpies moved by a mean of 0.1 kJ/mol (0.04%). That leaves out 1 whose repeat hadn't ended.", "doubts": ["Some of these results are doubtful; see the notes after them."], "products_less_reactants": {"enthalpy_at_298_K_kJ_per_mol": {"ωB97M-V": 394.9, "PBE0-D3(BJ)": 378.9, "r²SCAN-D4": 374.6, "ωB97M(2)": 408.2, "CCSD(T)": 421.0}, "agreement": "The 5 values agree on its sign. They span 46 kJ/mol, or 12% of ωB97M-V's.", "its_parts_kJ_per_mol": {"ωB97M-V electronic energy": 404.4, "spin–orbit shift": 0.0, "PBE0-D3(BJ) zero-point energy": -10.6, "heating to 298 K": 1.1}, "PBE0-D3(BJ)_entropy_at_298_K_J_per_mol_K": 179, "ωB97M-V_Gibbs_energy_at_1_bar_kJ_per_mol": {"298 K": 341, "500 K": 303, "700 K": 265}, "D3(BJ)_dispersion's_part_of_PBE0's_value_kJ_per_mol": 17.9}, "the_broken_bond_in_PBE0-D3(BJ)": {"ligand": "hmds", "distances_Å": {"Zn–N": 1.828}, "bond_order": 0.41, "relaxed_force_constant_N_per_m": 302, "ligand's_intrinsic_charge_e": -0.73, "ligand's_Bader_charge_e": -0.58, "electronic_energy_to_part_the_unrelaxed_fragments_kJ_per_mol": 400, "their_relaxation_afterwards_kJ_per_mol": {"the rest": -5, "the ligand": -8}}, "ceilings_on_the_rate": {"method": "A rough ceiling, as no path was searched: the equilibrium constant, times the rate at which the two products would rejoin if every collision of hard spheres 5 Å across did so, and at most kT/h. A barrier to rejoining, a change of spin or the need to line up makes the real rate lower, perhaps by powers of ten. It's the forward rate alone, in the high-pressure limit, so a small molecule at a reactor's pressure can be far slower, and a surface far faster. The rates aren't checked against measurements, and an error of 10 kJ/mol changes one 8-fold at 300 °C. The methods share their entropies, whose error can be tenfold too, and isn't in the spread.", "200 °C": {"log10_of_the_rate_per_s": {"ωB97M-V": -24.3, "PBE0-D3(BJ)": -22.6, "r²SCAN-D4": -22.1, "ωB97M(2)": -25.8, "CCSD(T)": -27.2}, "spread_across_methods_in_powers_of_ten": 5.1, "in_ωB97M-V": {"set_by": "the products' parting", "ΔH_kJ_per_mol": 393, "log10_of_the_prefactor_of_exp(−ΔH/RT)_per_s": 19.1}}, "300 °C": {"log10_of_the_rate_per_s": {"ωB97M-V": -16.7, "PBE0-D3(BJ)": -15.2, "r²SCAN-D4": -14.9, "ωB97M(2)": -17.9, "CCSD(T)": -19.1}, "spread_across_methods_in_powers_of_ten": 4.2, "in_ωB97M-V": {"set_by": "the products' parting", "ΔH_kJ_per_mol": 392, "log10_of_the_prefactor_of_exp(−ΔH/RT)_per_s": 19.1}}, "400 °C": {"log10_of_the_rate_per_s": {"ωB97M-V": -11.3, "PBE0-D3(BJ)": -10.1, "r²SCAN-D4": -9.8, "ωB97M(2)": -12.4, "CCSD(T)": -13.4}, "spread_across_methods_in_powers_of_ten": 3.6, "in_ωB97M-V": {"set_by": "the products' parting", "ΔH_kJ_per_mol": 391, "log10_of_the_prefactor_of_exp(−ΔH/RT)_per_s": 19.0}}}, "species": [{"species": "ZnMe(hmds)", "name": "(bis(trimethylsilyl)amido)(methyl)zinc", "formula": "C7H21NSi2Zn", "spin": "singlet", "starts_relaxed": {"by the learned potential": 32, "by DFT, until clearly higher": 1}, "in_PBE0-D3(BJ)": {"bonds_to_the_centre": [{"ligand": "Me", "count": 1, "distances_Å": {"Zn–C": 1.911}, "bond_order": 0.65, "relaxed_force_constant_N_per_m": 242, "ligand's_intrinsic_charge_e": -0.53}, {"ligand": "hmds", "count": 1, "distances_Å": {"Zn–N": 1.828}, "bond_order": 0.41, "relaxed_force_constant_N_per_m": 302, "ligand's_intrinsic_charge_e": -0.73}], "angles_degrees": {"C–Zn–N": [180]}, "centre's_charge_e": {"intrinsic": 1.26, "Bader": 0.94}, "dipole_moment_D": 0.56, "highest_filled_level_eV": -6.67, "orbital_gap_eV": 6.21, "zero_point_energy_kJ_per_mol": 692.6, "entropy_at_298_K_J_per_mol_K": 604, "strongest_harmonic_infrared_bands_[cm⁻¹,km/mol]": [[836, 160], [852, 158], [909, 427], [1008, 564], [1270, 169]], "atoms_Å": "Zn 0.000 0.000 0.000; C -0.083 0.973 1.642; H 0.057 0.307 2.496; H -1.053 1.463 1.751; H 0.691 1.741 1.681; C 0.212 -3.909 -1.447; Si 1.139 -2.287 -1.618; C 2.131 -2.337 -3.209; C 2.334 -2.152 -0.172; N 0.074 -0.931 -1.571; Si -0.930 -0.359 -2.852; C -2.223 0.796 -2.123; C -1.811 -1.766 -3.725; C 0.049 0.607 -4.127; H 0.899 -4.759 -1.443; H -0.359 -3.932 -0.516; H -0.492 -4.051 -2.270; H 1.484 -2.448 -4.082; H 2.714 -1.423 -3.339; H 2.823 -3.183 -3.204; H 3.025 -2.998 -0.164; H 1.815 -2.158 0.792; H 2.932 -1.239 -0.229; H -2.878 1.183 -2.907; H -2.853 0.283 -1.392; H -1.770 1.663 -1.632; H -2.467 -1.381 -4.510; H -1.104 -2.452 -4.197; H -2.421 -2.343 -3.027; H -0.602 0.994 -4.915; H 0.557 1.456 -3.663; H 0.810 -0.017 -4.598"}}, {"species": "ZnMe", "name": "methylzinc", "formula": "CH3Zn", "spin": "doublet", "⟨S²⟩_in_ωB97M-V": 0.756, "starts_relaxed": {"by the learned potential": 16, "by DFT, until clearly higher": 3}, "in_PBE0-D3(BJ)": {"bonds_to_the_centre": [{"ligand": "Me", "count": 1, "distances_Å": {"Zn–C": 2.005}, "bond_order": 0.64, "relaxed_force_constant_N_per_m": 138, "ligand's_intrinsic_charge_e": -0.57}], "centre's_charge_e": {"intrinsic": 0.57, "Bader": 0.32}, "centre's_intrinsic_spin_population": 0.57, "dipole_moment_D": 0.25, "highest_filled_level_eV": -5.12, "orbital_gap_eV": 2.98, "zero_point_energy_kJ_per_mol": 89.6, "entropy_at_298_K_J_per_mol_K": 254, "strongest_harmonic_infrared_bands_[cm⁻¹,km/mol]": [[452, 9], [1099, 5], [1432, 8], [3048, 14], [3156, 14]], "atoms_Å": "Zn 0.000 0.000 0.000; C -0.576 1.167 -1.526; H -1.552 1.592 -1.293; H -0.636 0.559 -2.429; H 0.159 1.962 -1.656"}}, {"species": "hmds", "name": "bis(trimethylsilyl)aminyl radical", "formula": "C6H18NSi2", "smiles": "C[Si](C)(C)[N][Si](C)(C)C", "spin": "doublet", "⟨S²⟩_in_ωB97M-V": 0.754}], "notes_on_the_results": {"doubts": ["ωB97M-V's reaction energy is 26 kJ/mol below CCSD(T)'s 430 (both electronic), so the main value is unsure."]}, "run_times": ["search over shapes, conformers and spins, with the learned potential OrbMol-v2, 3 runs (5 to 32 atoms): 18 to 158 s each on 4 vCPUs (AMD EPYC, Intel Xeon).", "PBE0-D3(BJ) relaxations and vibrations, in the DFT code (32 atoms): 318 s on 16 vCPUs (AMD EPYC).", "single points in four functionals, with PBE0's charges and bond orders, in the DFT code (32 atoms): 203 s on 16 vCPUs (AMD EPYC).", "PBE0-D3(BJ) relaxations and vibrations, in the DFT code (5 atoms): 45 s on 4 vCPUs (AMD EPYC).", "single points in four functionals, with PBE0's charges and bond orders, in the DFT code (5 atoms): 32 s on 4 vCPUs (AMD EPYC).", "PBE0-D3(BJ) relaxations and vibrations, in the DFT code (27 atoms): 251 s on 8 vCPUs (AMD EPYC).", "single points in four functionals, with PBE0's charges and bond orders, in the DFT code (27 atoms): 218 s on 8 vCPUs (AMD EPYC).", "CCSD(T) in a triple-zeta basis, and MP2 in a quadruple-zeta one, in the DFT code, 2 runs (27 to 32 atoms): 47 to 80 s each on one H200.", "CCSD(T) in a triple-zeta basis, and MP2 in a quadruple-zeta one, in the DFT code (5 atoms): 20 s on 4 vCPUs (AMD EPYC).", "PBE0-D3(BJ) single points of the two unrelaxed fragments, in the DFT code (27 atoms): 24 s on 8 vCPUs (AMD EPYC)."]}